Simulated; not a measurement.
{"formula": "RbAuGeSe3", "space_group": "C2/m", "property": "Mössbauer parameters", "of": {"nucleus": "197Au"}, "method": {"name": "r²SCAN+rVV10", "program": "dft", "known_error": "Those of linear gold(I) were 11 to 38% too small, and those of square-planar gold(III) up to 1.9 mm/s off, most of all where the measured one is near zero."}, "notes": ["Spin–orbit coupling is left out, which can move the gradients at and beside Au. In our tests it moved some heavy elements' by next to nothing, and Bi's in Bi₂Se₃ by over half.", "The line was fitted to shifts from −1.47 to +2.45 mm/s, so one outside that range may be further off.", "The remaining notes are on the crystal's structure and ground state.", "The gap in r²SCAN+rVV10 is typically 20 to 30% too narrow, by our tests."], "structure": {"cell": {"a": 13.469, "b": 7.494, "c": 7.622, "beta": 108.54}, "sites": [["Rb", "4i", 0.1471, 0, 0.7394], ["Au", "4g", 0, 0.2184, 0], ["Ge", "4i", 0.4236, 0, 0.6193], ["Se", "4i", 0.3892, 0, 0.2887], ["Se", "8j", 0.1372, 0.2311, 0.2955]], "relaxed_in": "r²SCAN+rVV10", "starting_structure": "a calculated one from the Alexandria database"}, "values": {"sites": {"Au": {"isomer_shift_mm_per_s": null, "quadrupole_splitting_mm_per_s": -5.41, "Vzz_1e21_V_per_m2": -51.0, "asymmetry": 0.03, "Vzz_axis": "towards a neighbouring Se"}}}, "ground_state": {"method": "r²SCAN+rVV10", "program": "dft", "energy_above_hull_meV_per_atom": 14, "magnetic_order": "none"}, "notes_on_the_results": {"notes": ["The parameters are for atoms at rest. Velocities are for the γ ray of 77.3 keV. The splitting has the sign of eQVzz, for the ground level's tabulated quadrupole moment Q of +547 mb (Stone, IAEA, INDC(NDS)-0833, 2021).", "At Au the isomer shift comes out as +2.79 mm/s.", "By Löwdin's projections in the DFT code, Au's d orbitals hold 9.72 electrons, and dxy + dx²−y² − (dxz + dyz)/2 − dz² is +0.22, with z along the axis of Vzz. These counts move charge from anions to cations, so they compare only between sites with like neighbours, and to about 0.03 electron. A positive imbalance makes Vzz more positive, but uneven p orbitals, which aren't counted, often outweigh it.", "The isomer shift is against a source in Pt, from the density at the nucleus by a straight line that is fitted to the measured shifts of 12 sites. It misses those by nearly a fifth of their range, so the shift isn't given as a value."]}, "run_times": {"this_property": ["r²SCAN+rVV10 single point with electric field gradients (12 atoms, 100 k-points): 40 s on 4 vCPUs (Intel Xeon).", "r²SCAN+rVV10 single point (12 atoms, 100 k-points): 15 s on 16 vCPUs (Intel Xeon).", "Together these used 6.7 vCPU-minutes."]}}